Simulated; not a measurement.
{"formula": "Ni3P", "space_group": "I-4", "property": "thermal expansion", "method": {"name": "the quasi-harmonic approximation to first order (Grüneisen's relation), by finite displacements in r²SCAN", "program": "The DFT code for the forces and stresses, with our own scripts for the phonons and their sums", "known_error": "In our test of r²SCAN on 24 metals, mostly elements, the mean coefficient near 300 K was typically 10% from the measured one, and nine in ten were within 27%, while along an axis r²SCAN and PBEsol differed by up to 7 × 10⁻⁶/K in seven metals, and by 17 in a layered one."}, "notes": ["The phonons are frozen waves at 2 special wavevectors, in supercells of up to 32 atoms, with the crystal pulled and pushed by up to 0.8%.", "The modes and the stiffness are kept as at 0 K, so above 300 K a real crystal's coefficient usually rises further than these do.", "The full quasi-harmonic approximation, which lets the crystal soften as it swells, is no surer than the first order. Here the full approximation takes each frequency as a straight line in the strain. In our test on seven cubic crystals, a fifth to a third of its rise over the first-order value came from that simplification.", "In our test, a finer set of wavevectors typically moved the Grüneisen parameter of a group of modes by under 0.1, but by up to 0.4, and its mean frequency by up to 6%.", "The listed modes are at the volume of 0 K, and their Grüneisen parameters are for pressure from all sides. A single mode's is less sure than a group's, above all at a low frequency.", "In a metal the axes are much less sure than their mean.", "Left out are defects, melting and other changes of phase, and any anharmonicity beyond the modes' shift with strain.", "In our test the first-order coefficient in plain r²SCAN was 15% too low for Ti, and 11% for Cu.", "A mean coefficient is over the directions, and at one temperature unless a range is named. The bulk moduli are Reuss's bound. Those at 0 and 300 K are the static lattice's at those temperatures' volumes, so they have only the softening that comes from swelling. The modes are grouped by frequency, and their Grüneisen parameters are weighted by heat capacity. Those, the thermal pressures and any compliances are at the volume of 0 K with zero-point motion, and the mean coefficient is the thermal pressure over three times the modulus there.", "Wavevectors q are in the reciprocal axes of the conventional cell. After ≡ comes the shortest equivalent one."], "values": {"mean_linear_expansion_at_300_K_1e-6_per_K": 11.8, "expansion_by_axis_at_300_K_1e-6_per_K": {"a": 11.5, "b": 11.5, "c": 12.3}, "thermal_pressure_by_axis_at_300_K_MPa_per_K": {"a": 7.5, "b": 7.5, "c": 7.7}, "compliances_at_0_K_per_TPa": {"S11 + S12": 4.1, "S13": -2.53, "S33": 6.58}, "mean_linear_expansion_by_temperature_1e-6_per_K": {"100 K": 6.5, "200 K": 10.5, "300 K": 11.8, "400 K": 12.4, "500 K": 12.7, "700 K": 13.0, "1000 K": 13.2, "1300 K": 13.4}, "mean_linear_expansion_from_300_to_1000_K_1e-6_per_K": 12.8, "fully_quasi_harmonic_expansion_at_300_K_1e-6_per_K": 12.6, "electrons_part_of_expansion_1e-6_per_K": 0.1, "mean_gruneisen_parameter_at_300_K": 2.14, "mean_frequency_by_third_of_the_modes_cm-1": {"lowest": 128, "middle": 205, "highest": 343}, "gruneisen_parameter_by_third_of_the_modes": {"lowest": 2.3, "middle": 2.1, "highest": 2.0}, "part_of_mean_expansion_by_third_of_the_modes_1e-6_per_K": {"lowest": 4.5, "middle": 3.9, "highest": 3.3}, "thermal_pressure_at_300_K_MPa_per_K": 7.6, "zero_point_swelling_percent_of_volume": 0.61, "volume_at_300_K_Å3_per_atom": 10.77, "density_at_300_K_g_per_cm3": 7.98, "static_bulk_modulus_GPa": 220, "bulk_modulus_at_0_K_GPa": 214, "bulk_modulus_at_300_K_GPa": 208, "heat_capacity_at_constant_pressure_at_300_K_J_per_K_mol_atoms": 23.3, "specific_heat_at_300_K_J_per_g_K": 0.45, "electrons_part_of_heat_capacity_J_per_K_mol_atoms": 0.4, "calculated_wavevectors": [{"at": "q = (0, 0, 1) ≡ (1, 0, 0)", "percent_of_zone": 50.0, "modes_as_cm-1_and_gruneisen_parameter": [[88, 1.7], [88, 1.7], [92, 1.8], [104, 3.0], [109, 2.9], [112, 2.2], [112, 2.2], [115, 2.1], [138, 2.3], [138, 2.3], [144, 2.3], [144, 2.3], [151, 2.1], [162, 2.3], [163, 2.6], [164, 2.6], [164, 2.6], [174, 2.34], [178, 2.54], [178, 2.25], [178, 2.25], [182, 2.17], [206, 1.59], [207, 1.91], [207, 1.91], [220, 1.88], [225, 1.79], [225, 1.79], [226, 1.84], [227, 2.3], [231, 1.85], [231, 1.85], [234, 2.51], [251, 2.1], [259, 1.99], [275, 1.92], [332, 2.21], [336, 2.13], [336, 2.13], [336, 2.29], [365, 2.12], [366, 2.08], [366, 2.08], [381, 2.02], [395, 2.03], [401, 1.94], [401, 1.94], [423, 1.83]]}, {"at": "q = (1/2, 0, 1/2)", "percent_of_zone": 50.0, "modes_as_cm-1_and_gruneisen_parameter": [[84, 2.5], [92, 2.1], [105, 2.1], [107, 1.8], [111, 2.2], [116, 2.7], [127, 1.8], [130, 2.6], [133, 2.6], [139, 2.1], [141, 2.6], [144, 2.3], [153, 2.4], [154, 2.4], [158, 2.3], [166, 2.4], [169, 2.4], [172, 2.29], [179, 2.53], [183, 2.02], [193, 2.12], [196, 1.96], [199, 2.12], [203, 2.07], [208, 2.18], [209, 2.1], [215, 2.1], [220, 1.92], [227, 2.27], [239, 2.14], [239, 2.08], [241, 2.02], [244, 2.33], [256, 2.08], [261, 2.0], [271, 2.08], [331, 2.14], [333, 2.13], [337, 2.11], [339, 2.16], [369, 1.99], [376, 1.9], [377, 1.9], [388, 1.98], [402, 1.93], [402, 1.91], [404, 1.78], [419, 1.83]]}]}, "measured": ["Measured: bulk modulus 195 GPa (schreibersite, 298 K, isothermal, 3rd-order Birch-Murnaghan fit, powder and single-crystal data combined, synchrotron XRD compression).", "Measured: bulk modulus 195 GPa (295 K, synchrotron XRD in a diamond anvil cell with neon).", "Measured: density 7.833 g/cm³ (x-ray).", "Measured: density 7.7 g/cm³ (Fe3P type, 298 K).", "Measured: heat capacity 87.79 J/(mol K) (298 K).", "Measured: heat capacity 87.79 J/(mol K), or 21.95 J/(K·mol of atoms) (298 K).", "Measured: linear thermal expansion coefficient 12.65 10⁻⁶/K (300 to 1073 K).", "Measured: volume 10.98 Å³/atom (diffraction)."], "structure": {"cell": {"a": 8.866, "c": 4.328}, "sites": [["Ni", "8g", 0.0327, 0.1344, 0.2264], ["Ni", "8g", 0.0768, 0.6118, 0.0084], ["Ni", "8g", 0.1675, 0.7204, 0.4953], ["P", "8g", 0.0487, 0.2149, 0.7309]], "relaxed_in": "r²SCAN", "starting_structure": "a measured one from the Crystallography Open Database"}, "ground_state": {"method": "r²SCAN", "program": "dft", "energy_above_hull_meV_per_atom": 0, "magnetic_order": "none"}, "notes_on_the_results": {"notes": ["The wavevectors were chosen by the learned potentials PET-OMAD and PET-MAD, which give 11.3 and 13.5 × 10⁻⁶/K for the mean coefficient, on structures that the potentials relaxed and DFT didn't. To judge by them, this set may miss the mean coefficient by 0.1 × 10⁻⁶/K, and an axis by 1.0.", "No mode at these wavevectors has a negative Grüneisen parameter.", "In DFT the crystal has no imaginary mode at the wavevectors that were calculated for these numbers, near the volume that zero-point motion gives it. The electrons are smeared by 0.25 eV, which can hide an instability that comes from states near the Fermi level. The crystal is stable throughout the zone in the learned potentials PET-OMAD, PET-MAD and PET-OMat, on structures that the potentials relaxed and DFT didn't.", "A separate calculation of its harmonic spectrum, by frozen waves, found no imaginary mode at its own wavevectors."]}, "run_times": {"this_property": ["The learned potential PET-OMAD, relaxation, and quasi-harmonic phonons in supercells (16-atom unit cell): 2.6 min on 4 vCPUs (AMD EPYC).", "The learned potential PET-MAD, relaxation, and quasi-harmonic phonons in supercells (16-atom unit cell): 4.6 min on 4 vCPUs (AMD EPYC).", "The learned potential PET-OMat, relaxation, and quasi-harmonic phonons in supercells (16-atom unit cell): 2.6 min on 4 vCPUs (AMD EPYC).", "r²SCAN single point, 34 runs (16 atoms, 320 k-points): from 51 s to 81 s (both of those: 541 eV cutoff) on 4 vCPUs (AMD EPYC), summing to 37 min.", "r²SCAN single point, 244 runs (32 atoms): from 47 s (80 k-points) to 3.5 min (100 k-points) on 16 vCPUs, summing to 5.5 h.", "Together these used 92 vCPU-hours."]}}